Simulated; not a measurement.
{"property": "how strain changes a hop's barrier", "host": "rock-salt TiC", "formula": "TiC", "defect": "an interstitial F", "symbol": "F_i", "method": "Plane-wave PAW DFT, in a supercell of 128 sites with 4×4×4 k-points, Methfessel–Paxton smearing of 0.2 eV and the defect's own symmetry, at 0 K and without vibrations, dispersion or spin–orbit coupling. The starts are the lowest form and the highest saddle of the lowest path for long-range travel that a search with elastic bands had found in r²SCAN, without strain and with an older build. PBEsol relaxed the atoms to 0.005 eV/Å without strain, and to 0.01 at each strain of the series. The saddle, to twice those forces, came from a minimum-mode search on 2×2×2 k-points that tested its curvature and order once but not its ends, and was mostly followed by relaxations across that mode and our own Newton steps along it. r²SCAN and RPBE each moved the atoms again, without strain. Each method has its own lattice and elastic constants, and its cutoff's middle is 510 eV in PBEsol, 570 eV in r²SCAN and 510 eV in RPBE. Each relaxed cell was searched for lower electronic states of that symmetry. A strained one starts from the unstrained structure and magnetic order, so another form may come lower under strain. Dipoles come from the stress less the perfect supercell's, averaged over the defect's own symmetry.", "known_error": "This kind missed its check against measurements. The main methods missed five measured migration volumes, all small and four of them in metals, by 93% of their mean size on average, and one in its sign. PBEsol came within 15% on average of ten activation volumes of diffusion in Cu, Ag, Au and Al, but those are mostly the vacancy's formation. Five interstitials' anisotropies at rest in bcc metals came within 4% on average, though four were measured only as one range. No compound or saddle's anisotropy was checked. The k-mesh suits the barrier and the migration volume, in which its error mostly cancels, but is coarse for each state's own relaxation volume and dipole. ", "definitions": "Strain and stress are positive in tension. The conventional cell's a lies along x and its b in the plane of x and y, and tensors are listed as xx, yy, zz, yz, xz and xy. The elastic dipole is minus the formation energy's slope in the strain, with the atoms' chemical potentials fixed. The relaxation volume is that energy's slope in the pressure, where 1 Å³ is 6.24 meV/GPa. It's the crystal's change of volume at a fixed number of sites. An atom's listed neighbours are only its nearest, and may leave out bonds that are over about a tenth longer. The barrier is the saddle's energy over the lowest form's, which needn't lie beside it, and leaves out the defect's formation. The migration dipole is the saddle's less the mean over the lowest form's orientations, and a positive migration volume means that pressure raises the barrier. Under biaxial strain the crystal is a film on the named plane with a free face, and under uniaxial stress a bar along the named direction with free sides, both by linear elasticity. Slopes are for the printed orientation under each equivalent plane or direction. The series takes at each sign the one that lowers the energy most, as if the defect could turn, and does so for the form and the saddle separately, so it gives the easiest copy of this hop, which needn't be enough for long-range travel. The barrier's slopes hold only while a strain splits the lowest form's orientations by less than kT.", "notes": ["In its lowest form the added F has taken a site of C, and the atom between the sites is the C that it ousted.", "Another saddle on the path lay within 0.15 eV of this one, and could become the highest under strain.", "Another path's top lay within 0.15 eV of this saddle, and could come lower under strain.", "The series changes the barrier by more than the margin at which the search met another form. No such rival was strained, so at the larger strains this needn't be the barrier to travel."], "host_crystal": {"space_group": "Fm-3m", "a_b_c_Å": {"PBEsol": [4.293, 4.293, 4.293], "r²SCAN": [4.328, 4.328, 4.328], "RPBE": [4.359, 4.359, 4.359]}, "volume_per_atom_Å3": {"PBEsol": 9.89, "r²SCAN": 10.13, "RPBE": 10.35}, "bulk_modulus_GPa": {"PBEsol": 268, "r²SCAN": 263, "RPBE": 239}, "elastic_constants_in_PBEsol_GPa": {"C11": 556, "C12": 124, "C44": 173}}, "lowest_form": {"structure_in_PBEsol": {"point_group_within_0.04_Å": "3m", "in_words": "One F has 3 Ti at 2.16 Å, and lies 0.24 Å from a site of C, which in the perfect crystal has 6 neighbours at a mean 2.15 Å. One C lies between the sites, with 3 C at 1.56 Å, 1 Ti at 1.92 Å and 3 Ti at 2.19 Å. The host's other largest moves are Ti by 0.39 Å.", "nearest_atoms_Å": ["F -0.70 0.70 -0.70", "C 0.70 -0.70 0.70", "C 1.48 0.40 1.48", "C 1.48 -1.48 -0.40", "C -0.40 -1.48 1.48", "Ti 1.81 -1.81 1.81", "Ti -0.58 0.58 -2.85", "Ti -2.85 0.58 -0.58", "Ti -0.58 2.85 -0.58", "Ti -0.66 -1.75 -0.66", "Ti 1.75 0.66 -0.66", "Ti -0.66 0.66 1.75"]}, "Bader_charges_and_volumes_in_PBEsol": "F -0.84 e and 9.5 Å³; C -0.59 e and 6.6 Å³; the perfect host's C -1.66 e and 11.8 Å³; the perfect host's Ti +1.66 e and 8.0 Å³", "elastic_dipole_eV": {"PBEsol": [17.2, 17.2, 17.2, -5.9, 5.9, -5.9], "r²SCAN": [16.6, 16.6, 16.6, -6.2, 6.2, -6.2], "RPBE": [17.4, 17.4, 17.4, -5.6, 5.6, -5.6]}, "relaxation_volume_Å3": {"PBEsol": 10.3, "r²SCAN": 10.1, "RPBE": 11.7}}, "saddle": {"structure_in_PBEsol": {"point_group_within_0.04_Å": "mm2", "in_words": "One F lies between the sites, with 1 C at 1.42 Å and 2 Ti at 1.92 Å. The host's other largest moves are C by 0.47 Å, Ti by 0.30 Å and Ti by 0.30 Å.", "nearest_atoms_Å": ["F 0.00 0.00 0.00", "C 0.00 -1.00 -1.00", "Ti 0.00 1.76 -0.78", "Ti 0.00 -0.78 1.76"]}, "Bader_charges_and_volumes_in_PBEsol": "F -0.76 e and 7.0 Å³", "elastic_dipole_eV": {"PBEsol": [10.2, 27.8, 27.8, -0.5, 0.0, 0.0], "r²SCAN": [10.5, 27.3, 27.3, -0.6, 0.0, 0.0], "RPBE": [10.5, 26.8, 26.8, -0.5, 0.0, 0.0]}, "relaxation_volume_Å3": {"PBEsol": 13.1, "r²SCAN": 13.2, "RPBE": 14.4}}, "hop": {"largest_moves_between_its_ends": "F by (1.2, 0.0, 0.0) Å", "barrier_eV": {"PBEsol": 4.88, "r²SCAN": 4.73, "RPBE": 4.73}, "migration_dipole_eV": {"PBEsol": [-7.0, 10.6, 10.6, -0.5, 0.0, 0.0], "r²SCAN": [-6.1, 10.7, 10.7, -0.6, 0.0, 0.0], "RPBE": [-6.8, 9.4, 9.4, -0.5, 0.0, 0.0]}, "migration_volume_Å3": {"PBEsol": 2.8, "r²SCAN": 3.1, "RPBE": 2.7}, "slopes_of_the_barrier": {"meV_per_%_of_biaxial_strain": {"(0 0 1), (0 1 0)": {"PBEsol": 11, "r²SCAN": 7, "RPBE": 20}, "(1 0 0)": {"PBEsol": -243, "r²SCAN": -243, "RPBE": -221}}, "meV_per_%_of_strain_under_uniaxial_stress": {"[1 0 0]": {"PBEsol": 109, "r²SCAN": 103, "RPBE": 105}, "[0 1 0], [0 0 1]": {"PBEsol": -99, "r²SCAN": -98, "RPBE": -89}}}, "classical_rates_with_an_assumed_prefactor_of_1e13_per_s": {"at_400_°C": {"log10_of_hops_per_s": {"PBEsol": -23.5, "r²SCAN": -22.4, "RPBE": -22.4}, "factor_at_1_GPa_of_pressure": {"PBEsol": 0.74, "r²SCAN": 0.72, "RPBE": 0.75}, "range_of_the_methods_in_decades": 1.2}}}, "agreement_of_the_methods": "Each of the defect's volumes and slopes has 3 methods. Of the 7 that aren't close to zero, they agree on every sign, and their range is a median 11% of the largest size.", "series_in_PBEsol": {"hydrostatic_pressure": {"volume_change_%": [-1.5, 0.0, 1.5], "pressure_GPa": [4.15, 0.0, -3.89], "lowest_form": {"mean_distance_from_F_to_its_3_nearest_Ti_Å": [2.148, 2.16, 2.172]}, "saddle": {"mean_distance_from_F_to_its_1_nearest_C_Å": [1.413, 1.42, 1.426]}, "barrier_eV": [4.955, 4.881, 4.813]}, "biaxial_strain_on_(0 0 1)_unless_another_is_named": {"strain_%": [-2.0, -1.0, 0.0, 1.0, 2.0], "stress_GPa": [-14.01, -6.61, 0.0, 5.89, 11.15], "volume_change_per_unit_strain": 1.55, "lowest_form": {"mean_distance_from_F_to_its_3_nearest_Ti_Å": [2.133, 2.146, 2.16, 2.173, 2.185]}, "saddle": {"plane": ["(0 0 1)", "(0 0 1)", null, "(1 0 0)", "(1 0 0)"], "mean_distance_from_F_to_its_1_nearest_C_Å": [1.416, 1.418, 1.42, 1.439, 1.459]}, "barrier_eV": [4.795, 4.853, 4.881, 4.652, 4.45]}, "uniaxial_stress_along_[1 0 0]_unless_another_is_named": {"strain_%": [-1.0, 0.0, 1.0], "stress_GPa": [-5.38, 0.0, 4.83], "volume_change_per_unit_strain": 0.64, "lowest_form": {"mean_distance_from_F_to_its_3_nearest_Ti_Å": [2.154, 2.16, 2.165]}, "saddle": {"direction": ["[1 0 0]", null, "[0 1 0]"], "mean_distance_from_F_to_its_1_nearest_C_Å": [1.427, 1.42, 1.427]}, "barrier_eV": [4.771, 4.881, 4.774]}}, "run_times": ["PBEsol relaxation and search for lower states of the perfect supercell, in the DFT code (128 atoms): 90 s on 32 vCPUs (AMD EPYC).", "PBEsol relaxation and search for lower states, in the DFT code (129 atoms): 264 s on 32 vCPUs (AMD EPYC).", "PBEsol relaxations and searches for lower states under strain of the perfect supercell, in the DFT code, 5 runs (128 atoms): 177 to 2,035 s each on 32 vCPUs (AMD EPYC, Intel Xeon).", "PBEsol relaxations and searches for lower states under strain, in the DFT code, 3 runs (129 atoms): 859 to 2,516 s each on 32 vCPUs (Intel Xeon).", "PBEsol saddle search, in the DFT code (129 atoms): 378 s on 32 vCPUs (AMD EPYC 9755).", "PBEsol saddle search and search for lower states, in the DFT code (129 atoms): 827 s on 32 vCPUs (Intel Xeon).", "PBEsol saddle searches and searches for lower states under strain, in the DFT code, 3 runs (129 atoms): 1,027 to 2,234 s each on 32 vCPUs (AMD EPYC, Intel Xeon).", "r²SCAN relaxation and search for lower states of the perfect supercell, in the DFT code (128 atoms): 119 s on 32 vCPUs (AMD EPYC).", "r²SCAN relaxation and search for lower states, in the DFT code (129 atoms): 647 s on 32 vCPUs (Intel Xeon).", "r²SCAN saddle search and search for lower states, in the DFT code (129 atoms): 917 s on 32 vCPUs (AMD EPYC).", "RPBE relaxation and search for lower states of the perfect supercell, in the DFT code (128 atoms): 77 s on 32 vCPUs (AMD EPYC).", "RPBE relaxation and search for lower states, in the DFT code (129 atoms): 252 s on 32 vCPUs (AMD EPYC).", "RPBE saddle search and search for lower states, in the DFT code (129 atoms): 1,360 s on 32 vCPUs (Intel Xeon)."]}